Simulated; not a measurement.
{"step": "iPr-amd* → CH3CH(CH3)NCCH3* + CH3CH(CH3)N*", "abbreviations": {"iPr-amd": "N,N'-diisopropylacetamidinate, C8H17N2"}, "face": "θ-CuAl₂(101)", "about": "Part of a network of reactions for the thermal atomic layer deposition of CuAl2 on itself. The slab was cut from the crystal at rev-vdW-DF2's lattice (a = 6.044, c = 4.870 Å), and is 6.3 Å thick, with its lowest 42% of atoms held and Al and Cu outermost. In rev-vdW-DF2 its surface energy is 20% above that of the lowest face that was tried, (001), at chemical potentials midway between those of the film's equilibria with its two neighbouring solids. In rev-vdW-DF2's tests of this slab with Cl, CO and an adatom, a finer k-mesh than the energies' moved an energy of adsorption by up to 0.03 eV (2.5%), a wider cell (where the site was the same) by 0.01 eV (1.1%), and more held layers by 0.11 eV (10.4%), where the percentages are of those energies' mean size. By rev-vdW-DF2's static energies this ending would take up more Al even at the film's Al-poor limit, so a lone fragment here binds to a face that would probably be partly covered. The film is taken to be this form of the crystal, though it may grow in another, or be amorphous.", "method": "Plane-wave PAW DFT in our DFT code. rev-vdW-DF2 made the structures and vibrations, from starts that learned potentials proposed, and r²SCAN+rVV10, optB88-vdW and RPBE are single points on those structures. optB88-vdW is close kin to rev-vdW-DF2, so their agreement shows little, and RPBE has no dispersion, so it binds large fragments too weakly. A star marks what is adsorbed. Each fragment is alone in its cell on a clean face, where a film that grows is crowded and rough. Energies are electronic, with no zero-point energy unless they say so. The slab is Al64Cu32, with its lowest 40 atoms held, in a cell of 1.88 nm² by 22.5 Å, with a dipole correction. Its k-mesh is 2×2 shifted for structures and 2×2 shifted for energies, which are extrapolated from a Gaussian smearing of 0.2 eV. Each energy had a search for lower electronic states. rev-vdW-DF2's also tested for a magnet, and the other methods have spin only where it found one. Wavenumbers are with the slab held still, so by the reduced mass the stretch of a bond to one of its atoms is too low, by up to about half where that atom is much the lighter. Reactants and products are each at their lowest found, and apart, from runs that aren't among those timed here. Atoms count as bonded within 1.22 times the sum of their covalent radii plus 0.1 Å, and hollows of different stacking aren't told apart.", "search": "The learned potential PET-MAD began 18 scans and 40 guesses with the bonds half made, and refined the lowest, which it also tried at 24 other places. Another learned potential climbed from 32 copies of the lowest tops. DFT tried 4 of the lowest paths, and a lower one may exist. Moves between sites and conformers are taken to be faster than the step. One calculator jumped between all these structures, which is the likely cause of any warning on its trajectory's energy.", "known_errors": ["Against 15 barriers of small molecules on Ru, Rh, Ir and NiAl, derived from measurements (three are those of functionals that match molecular beams, one of them RPBE), the mean absolute error was 0.41 eV (46% of the mean size) in rev-vdW-DF2, 0.50 (55%) in r²SCAN+rVV10, 0.35 (39%) in optB88-vdW and 0.16 (18%) in RPBE. On average rev-vdW-DF2 put the 7 from the gas 0.56 eV (77%) too low, the 5 splittings on the surface 0.29 eV (31%) too low and the 3 recombinations 0.28 eV (22%) too high. In rev-vdW-DF2, 29 differences between them of over 0.2 eV (0.87 on average) were 58% off, and 86% had the right sign. So rev-vdW-DF2 missed our pass mark (0.2 eV and 25%, with differences under 50% off and 85% right in sign). RPBE met it. Trends between faces are barely tested. No measured case had a halogen, a precursor or a large ligand, or was on Mo or a silicide.", "A random 162 steps were searched again on PET-MAD alone, about three times as hard and from another seed. In rev-vdW-DF2 its top was over 0.1 eV lower (about 14% of a typical barrier) in 24, and that much higher in 11. Only 10 of the lower ones were converged saddles that lead to the products, and those were at most 0.5 eV lower.", "As a test of the program alone, VASP made r²SCAN+rVV10 single points on the same structures for 1099 steps of smaller fragments without spin. Its barriers differed from our DFT code's by a mean 0.004 eV (0.6% of their mean size), and by at most 0.03."], "outcome": "The top is a saddle that was converged on DFT's forces, with a negative curvature along its mode. DFT relaxations from its two sides gave the structures before and after it. Those could stop at 0.05 eV/Å, so either may be a shelf and no true minimum.", "top_above_the_reactants_eV": {"rev-vdW-DF2": 1.16, "r²SCAN+rVV10": 1.37, "optB88-vdW": 1.12, "RPBE": 1.25, "range": "0.25 eV, 20% of their mean size (0.25 eV without RPBE)"}, "reaction_energy_eV": {"rev-vdW-DF2": -0.44, "r²SCAN+rVV10": -0.49, "optB88-vdW": -0.53, "RPBE": -0.49, "range": "0.09 eV, 18% of their mean size (0.09 eV without RPBE)", "signs": "agree"}, "rates": {"about": "By transition-state theory, at kT/h over the highest in free energy of the top and the two sides, with no tunnelling, diffusion or count of equivalent paths. Where two fragments meet, a constant is per site, and is to be multiplied by both coverages. The adsorbate's atoms vibrate harmonically on a rigid slab, with imaginary modes and those under 50 cm⁻¹ raised to that, which understates the entropy of what is loosely bound.", "°C": [200, 300, 400], "forward": {"rev-vdW-DF2_zero_point_change_to_the_top_eV": -0.09, "rev-vdW-DF2_prefactor_over_the_top_at_300_°C_per_s": "4.0e+11", "log10_rate_constant_per_s": {"rev-vdW-DF2": [0.2, 2.2, 3.6], "r²SCAN+rVV10": [-2.0, 0.4, 2.1], "optB88-vdW": [0.7, 2.6, 4.0], "RPBE": [-0.8, 1.4, 2.9], "range": [2.7, 2.2, 1.9], "range_without_RPBE": [2.7, 2.2, 1.9]}}, "backward": {"rev-vdW-DF2_zero_point_change_to_the_top_eV": -0.02, "rev-vdW-DF2_prefactor_over_the_top_at_300_°C_per_s": "7.9e+11", "log10_rate_constant_per_s": {"rev-vdW-DF2": [-4.9, -2.0, 0.1], "r²SCAN+rVV10": [-7.7, -4.2, -1.8], "optB88-vdW": [-5.4, -2.4, -0.2], "RPBE": [-6.5, -3.3, -1.0], "range": [2.8, 2.2, 1.9], "range_without_RPBE": [2.8, 2.2, 1.9]}}}, "in_rev-vdW-DF2": {"apart": {"iPr-amd*": "C to 1 Al; N to 1 Al and 1 Cu; N to 1 Al", "CH3CH(CH3)N*": "N to 2 Al and 1 Cu", "CH3CH(CH3)NCCH3*": "C to 1 Al and 1 Cu; N to 1 Al"}, "along_the_path": {"before": {"eV_against_the_top_on_the_structures_mesh": -0.32, "parting_C5–N6_Å": 1.54, "bonded": "C to 1 Al and 1 Cu; N to 2 Al (×2)"}, "top": {"eV_against_the_top_on_the_structures_mesh": 0.0, "parting_C5–N6_Å": 1.93, "bonded": "C to 1 Cu; N to 2 Al; N to 1 Al"}, "after": {"eV_against_the_top_on_the_structures_mesh": -0.75, "parting_C5–N6_Å": 3.2, "bonded": "C to 1 Al and 1 Cu; N to 2 Al and 1 Cu; N to 1 Al"}}, "at_the_top": {"bonds_to_the_slab_Å": {"C5–Cu(s)": [1.99], "N6–Al(s)": [1.96, 1.96], "N17–Al(s)": [1.88]}, "own_bonds_Å": {"C1–C5": 1.51, "N6–C7": 1.49, "C7–C9": 1.53, "C7–C13": 1.53, "C5–N17": 1.39, "N17–C18": 1.49, "C18–C20": 1.53, "C18–C24": 1.53}, "bader_charge_e": -2.03, "bader_charges_e": {"C1": 0.04, "C5": 0.29, "N6": -1.53, "C7": 0.31, "C9": 0.01, "C13": 0.02, "N17": -1.38, "C18": 0.34, "C20": 0.01, "C24": 0.01}, "work_function_eV": {"clean": 4.58, "with_it": 4.11}, "d_band_centre_of_the_bonded_atoms_when_clean_eV": -3.3, "largest_move_of_a_slab_atom_Å": 0.47, "wavenumbers_cm-1": "312i 52 75 86 90 100 130 153 175 186 216 223 233 247 252 270 274 313 342 356 402 415 448 509 570 585 660 795 822 878 893 900 918 922 925 960 992 1063 1082 1107 1112 1120 1144 1156 1197 1283 1292 1297 1303 1343 1344 1348 1364 1364 1414 1420 1423 1427 1431 1436 1440 1444 1448 1449 2720 2912 2914 2920 2929 2936 2956 2970 2983 2987 2997 3001 3003 3011 3014 3016 3019", "structure_Å": "C1 0.00 0.00 2.58; H2 0.47 0.09 3.57; H3 -0.17 -1.07 2.38; H4 -0.99 0.49 2.64; C5 0.79 0.66 1.47; N6 2.25 -0.57 1.16; C7 3.16 -1.09 2.21; H8 4.04 -1.50 1.66; C9 2.58 -2.25 3.02; H10 2.22 -3.06 2.36; H11 3.35 -2.69 3.67; H12 1.74 -1.93 3.65; C13 3.70 0.00 3.14; H14 4.08 0.86 2.57; H15 4.54 -0.40 3.73; H16 2.93 0.35 3.84; N17 1.20 1.98 1.65; C18 1.37 2.59 2.99; H19 1.61 1.79 3.70; C20 0.09 3.30 3.45; H21 -0.76 2.61 3.48; H22 0.23 3.72 4.46; H23 -0.16 4.12 2.76; C24 2.55 3.57 2.96; H25 2.73 3.99 3.96; H26 2.33 4.41 2.28; H27 3.47 3.08 2.61; Cu(s) 0.20 0.36 -0.41; Al(s) 2.98 0.52 -0.29; Al(s) 1.32 -1.87 0.00; Al(s) 0.83 2.91 0.06"}}, "notes": ["Whatever has over nine atoms other than H is in a wider cell than the rest. Each energy is taken against its own cell's clean slab."], "run_times": ["a search for a fragment's poses with the learned potential PET-MAD (123 atoms): 1,409 s on 16 vCPUs (Intel Xeon).", "a search for a step's saddles with the learned potential PET-MAD (123 atoms): 1,122 s on 16 vCPUs (Intel Xeon).", "rev-vdW-DF2 search for a saddle and its ends in our DFT code, with the learned potential PET-MAD choosing the steps, 2 runs (123 atoms): 659 to 1,330 s each on 16 vCPUs (AMD EPYC).", "rev-vdW-DF2 relaxation of a slab in our DFT code (96 atoms): 142 s on 16 vCPUs (Intel Xeon).", "rev-vdW-DF2 single point on a slab in our DFT code, with a search for lower electronic states, 3 runs (96 to 123 atoms): 22 to 195 s each on 16 vCPUs (AMD EPYC).", "r²SCAN+rVV10 single point on a slab in our DFT code, with a search for lower electronic states, 2 runs (96 to 123 atoms): 81 to 330 s each on 16 vCPUs (AMD EPYC, Intel Xeon).", "optB88-vdW single point on a slab in our DFT code, with a search for lower electronic states, 2 runs (96 to 123 atoms): 62 to 64 s each on 16 vCPUs (Intel Xeon).", "RPBE single point on a slab in our DFT code, with a search for lower electronic states, 2 runs (96 to 123 atoms): 20 to 33 s each on 16 vCPUs (AMD EPYC, Intel Xeon).", "searches for saddles and their ends with a learned potential, and not DFT (123 atoms): 26 s on one shared H100.", "rev-vdW-DF2 force constants of an adsorbate by finite differences in our DFT code, 5 runs (123 atoms): 547 to 1,427 s each on 16 vCPUs (AMD EPYC, Intel Xeon)."]}